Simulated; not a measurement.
{"material": "amorphous SiO₂/largely crystalline HfO₂ with an oxide layer of 75% La and 25% Tl", "family": "dipole layers between amorphous silica and largely crystalline hafnia", "design": {"dopant": "Tl", "codopant": "La", "share": 75}, "added_cations_1e14_per_cm2": {"La": 5.44, "Tl": 1.81}, "method": "Learned potentials made this structure. NEP89 quenched the two films, and PET-MAD relaxed them, and then, with every mass set to 25 u, melted the middle of the stack at 5000 K, held it at 3200 K for 4.5 ps, cooled it to 1400 K in 9 ps and then to 100 K, and relaxed it. r²SCAN at 500 eV (PAW, Γ point, dipole correction) then relaxed it for up to 12 steps, towards 0.12 eV/Å. Atoms tagged 0 stayed where the potentials put them, and those tagged 2 moved as one body. The undoped stacks' and crystalline oxides' values were calculated beforehand in the DFT code, with the same PAW files. A threshold shift is the vacuum step of a blank, which is the same stack with a layer of HfO₂, less this stack's.", "check_against_measurements": "This method missed its check: for six elements, differences between mean shifts were 0.32 V off, where 0.25 was allowed and predicting no change gives 0.44. That supports a large change's direction, and not its size. The other quantities are unchecked. No measured shift was compared for Tl.", "limits": "There is no silicon channel, gate metal or fixed charge, and the layer was put at the interface by hand. The potentials have no explicit long-range electrostatics. PET-MAD's energies favour large dipoles more than r²SCAN's do, so it probably exaggerates differences between layers. The slab's free faces can set its gap. The melt's height is fixed by an assumed volume for each oxide, which the added thickness mostly repeats.", "note": "This is one small glass. Its step scatters from glass to glass by 0.6 to 1.2 V, depending on the layer, so only the mean of many is a prediction. A state's shares are as the DFT code divides it among the atoms, and another division would give other shares.", "zero_of_the_shifts": "The blank only adds HfO₂ to HfO₂, which should shift nothing, yet its vacuum step lies 0.26 ± 0.05 V from that of the stack with no layer, for an unknown cause. So the zero of these shifts is unsure by about that much, and those from the blank were mostly more negative than the measured ones.", "threshold_shift_of_all_cells_V": {"mean": -0.825, "standard_error": 0.069, "cells": 127, "mean_from_the_stack_with_no_layer": -0.556}, "r2SCAN": {"vacuum_step_hafnia_less_silica_eV": -1.207, "slab_gap_eV": 4.001, "highest_filled_state_shares": {"O": 0.94, "Si": 0.01, "Hf": 0.02, "La": 0.02, "Tl": 0.01}, "lowest_empty_state_shares": {"O": 0.35, "Si": 0.02, "Hf": 0.0, "La": 0.19, "Tl": 0.44}, "threshold_shift_V": -0.286, "largest_force_left_eV_per_angstrom": 0.07, "dopants": {"La": {"effective_coordination_number": 5.14, "oxygen_bond_angstrom": 2.404, "share_of_its_oxygens_on_Si": 0.46, "share_of_its_oxygens_on_Hf": 0.62}, "Tl": {"effective_coordination_number": 5.12, "oxygen_bond_angstrom": 2.826, "share_of_its_oxygens_on_Si": 0.67, "share_of_its_oxygens_on_Hf": 0.42}}, "Si_O_Si_bridges": 41, "oxygens_on_one_Si": 14, "O_O_bonds": 0}, "HSE06_on_that_structure": {"vacuum_step_hafnia_less_silica_eV": -1.336, "slab_gap_eV": 4.993}, "structure_from_the_learned_potentials": {"cell_angstrom": [10.5, 10.5, 30.0], "elements": "O Si Si O O Si Si O O Si O O Si O O O O O Si O O O O O O O O O Si O O Si O O O Si Si O O O Si O O O Si O O Si O O Si Si Si O Si O O O O Si O O Si Si Si O Si Si O O O O Hf Hf O Hf Hf O O O Hf Hf O O O O O O O O O O Hf O O O Hf Hf Hf O O O O O O Hf O Hf O O O O O O O O O Hf Hf Hf O O O Hf O O O Hf O O Hf Hf Hf O O Hf O O Hf O O Hf O Hf O La Tl O O La O La Tl La La O O La O O O O", "tags": "100010111110100100110000101010101110111100001000010111000110101000100110121112112212122212122221121221112221121211222221211111121211212222111122111111111111111111", "positions_angstrom": [[10.171, 10.482, 10.381], [2.773, 7.508, 6.37], [5.548, 6.995, 7.174], [3.584, 1.217, 8.115], [2.373, 1.986, 10.162], [3.217, 6.475, 8.88], [10.473, 5.023, 10.861], [1.59, 1.879, 14.907], [3.887, 10.278, 10.398], [6.994, 0.5, 11.628], [8.446, 2.46, 9.485], [2.497, 7.604, 7.969], [2.934, 0.774, 19.581], [8.548, 8.969, 6.212], [0.393, 4.509, 6.948], [1.639, 10.326, 12.259], [6.854, 7.806, 7.686], [10.115, 5.268, 9.311], [3.748, 1.197, 9.713], [5.639, 0.542, 12.433], [9.142, 8.653, 8.782], [6.147, 5.694, 6.412], [2.276, 0.732, 5.982], [8.913, 0.657, 7.749], [1.365, 4.24, 11.144], [10.33, 0.14, 5.604], [0.341, 2.052, 11.852], [8.212, 4.478, 7.655], [0.23, 0.417, 11.878], [4.796, 1.503, 5.832], [9.193, 4.23, 11.509], [2.027, 4.667, 6.902], [2.821, 6.715, 10.419], [7.732, 9.653, 12.232], [6.805, 4.062, 10.654], [0.05, 9.358, 9.202], [5.366, 3.755, 9.892], [8.072, 4.056, 16.262], [3.992, 1.834, 20.18], [2.384, 7.672, 12.594], [6.69, 4.342, 7.113], [7.545, 0.778, 5.488], [4.416, 7.71, 6.217], [2.776, 3.269, 6.492], [8.499, 9.814, 13.646], [5.593, 3.934, 8.255], [2.401, 5.958, 5.934], [9.656, 5.201, 7.764], [9.346, 6.672, 7.153], [7.828, 1.922, 11.948], [8.824, 0.057, 6.217], [2.979, 2.423, 14.303], [1.566, 7.425, 11.238], [0.968, 8.401, 10.118], [1.202, 10.078, 6.31], [2.55, 5.073, 8.39], [4.798, 6.534, 8.534], [0.276, 6.438, 11.578], [4.992, 2.2, 10.109], [6.364, 1.635, 6.245], [4.625, 7.917, 18.365], [6.475, 1.238, 7.828], [8.108, 3.145, 10.917], [3.366, 1.736, 6.599], [7.773, 1.135, 8.811], [0.888, 9.844, 7.9], [1.77, 2.694, 11.444], [8.456, 7.984, 7.478], [6.737, 3.186, 6.0], [2.858, 2.683, 12.65], [4.392, 4.737, 10.668], [1.851, 8.677, 5.716], [4.756, 8.236, 20.286], [4.563, 2.181, 24.086], [5.702, 6.44, 13.106], [8.023, 3.388, 20.38], [0.934, 8.728, 20.339], [2.812, 1.032, 24.51], [9.463, 6.518, 15.979], [2.431, 7.284, 20.307], [2.81, 10.098, 22.982], [6.316, 10.097, 22.981], [7.894, 4.752, 18.82], [4.563, 3.434, 22.504], [6.612, 10.256, 17.345], [6.315, 8.724, 24.451], [9.813, 8.723, 24.462], [8.074, 8.686, 22.499], [6.411, 7.267, 20.494], [2.811, 6.285, 24.511], [0.804, 5.478, 18.473], [4.563, 0.709, 22.695], [9.81, 4.843, 22.987], [8.062, 5.962, 22.691], [6.314, 1.032, 24.509], [10.067, 10.184, 20.768], [6.322, 3.974, 17.394], [4.562, 7.431, 24.083], [9.525, 5.193, 17.34], [1.055, 8.685, 22.499], [8.065, 3.436, 22.502], [9.752, 0.664, 16.986], [5.664, 5.468, 16.29], [6.346, 4.617, 20.932], [1.062, 0.712, 22.694], [2.809, 4.845, 22.989], [4.561, 5.959, 22.696], [1.146, 5.697, 20.355], [4.481, 4.334, 18.432], [6.314, 3.473, 24.457], [8.697, 7.126, 18.443], [8.065, 0.712, 22.691], [8.87, 8.432, 14.309], [8.972, 1.992, 19.501], [1.062, 3.434, 22.507], [2.808, 8.724, 24.451], [6.313, 6.284, 24.51], [8.065, 2.179, 24.084], [6.313, 4.846, 22.986], [8.231, 6.529, 20.195], [4.564, 8.684, 22.499], [10.174, 7.2, 20.651], [2.832, 4.649, 20.834], [10.294, 0.676, 18.926], [4.138, 1.31, 14.569], [3.201, 6.744, 15.914], [6.344, 2.593, 19.383], [8.064, 7.431, 24.082], [9.795, 0.233, 13.236], [9.808, 3.471, 24.46], [4.935, 7.532, 16.475], [5.804, 0.486, 15.539], [1.059, 7.432, 24.083], [4.709, 9.319, 15.42], [9.81, 6.28, 24.511], [9.813, 10.093, 22.984], [9.812, 1.028, 24.512], [1.06, 5.96, 22.695], [4.59, 3.729, 20.316], [0.316, 3.927, 16.444], [3.781, 0.238, 18.287], [5.69, 0.745, 18.767], [2.812, 3.474, 24.462], [1.062, 2.178, 24.089], [5.731, 2.13, 16.795], [7.563, 6.175, 14.604], [6.668, 6.961, 10.904], [9.588, 4.781, 20.812], [6.881, 7.728, 15.967], [8.778, 8.752, 16.767], [7.187, 0.241, 10.025], [2.629, 4.822, 16.812], [2.157, 9.813, 16.204], [3.738, 5.507, 12.774], [9.861, 2.197, 15.333], [0.507, 9.264, 18.482], [5.76, 9.989, 20.338], [3.738, 9.809, 12.647], [1.572, 1.491, 19.126], [7.659, 0.278, 14.714], [2.714, 10.02, 20.649], [3.364, 3.935, 14.763]]}, "structure_after_r2SCAN": {"cell_angstrom": [10.5, 10.5, 30.0], "elements": "O Si Si O O Si Si O O Si O O Si O O O O O Si O O O O O O O O O Si O O Si O O O Si Si O O O Si O O O Si O O Si O O Si Si Si O Si O O O O Si O O Si Si Si O Si Si O O O O Hf Hf O Hf Hf O O O Hf Hf O O O O O O O O O O Hf O O O Hf Hf Hf O O O O O O Hf O Hf O O O O O O O O O Hf Hf Hf O O O Hf O O O Hf O O Hf Hf Hf O O Hf O O Hf O O Hf O Hf O La Tl O O La O La Tl La La O O La O O O O", "tags": "100010111110100100110000101010101110111100001000010111000110101000100110121112112212122212122221121221112221121211222221211111121211212222111122111111111111111111", "positions_angstrom": [[10.232, 10.536, 10.303], [2.773, 7.508, 6.37], [5.548, 6.995, 7.174], [3.584, 1.217, 8.115], [2.366, 1.872, 10.13], [3.217, 6.475, 8.88], [10.483, 4.967, 10.838], [1.575, 1.621, 14.653], [4.111, 10.262, 10.328], [7.118, 0.43, 11.642], [8.497, 2.435, 9.48], [2.497, 7.604, 7.969], [2.961, 0.531, 19.081], [8.548, 8.969, 6.212], [0.393, 4.509, 6.948], [1.858, 10.35, 12.037], [6.854, 7.806, 7.686], [10.115, 5.268, 9.311], [3.796, 1.179, 9.7], [5.904, 0.385, 12.686], [9.142, 8.653, 8.782], [6.147, 5.694, 6.412], [2.276, 0.732, 5.982], [8.913, 0.657, 7.749], [1.37, 4.167, 11.016], [10.33, 0.14, 5.604], [0.388, 1.994, 11.891], [8.212, 4.478, 7.655], [0.397, 0.355, 11.773], [4.796, 1.503, 5.832], [9.225, 4.169, 11.519], [2.027, 4.667, 6.902], [2.801, 6.735, 10.41], [7.914, 9.532, 11.94], [6.831, 3.985, 10.68], [0.05, 9.358, 9.202], [5.372, 3.775, 9.902], [8.153, 3.81, 15.765], [4.021, 1.584, 19.682], [2.299, 7.645, 12.608], [6.69, 4.342, 7.113], [7.545, 0.778, 5.488], [4.416, 7.71, 6.217], [2.776, 3.269, 6.492], [8.692, 9.508, 13.351], [5.593, 3.934, 8.255], [2.401, 5.958, 5.934], [9.656, 5.201, 7.764], [9.346, 6.672, 7.153], [7.918, 1.867, 11.973], [8.824, 0.057, 6.217], [2.984, 2.18, 14.141], [1.524, 7.373, 11.239], [0.891, 8.354, 10.141], [1.202, 10.078, 6.31], [2.55, 5.073, 8.39], [4.798, 6.534, 8.534], [0.276, 6.351, 11.594], [4.964, 2.236, 10.148], [6.364, 1.635, 6.245], [4.584, 7.582, 17.8], [6.475, 1.238, 7.828], [8.147, 3.089, 10.916], [3.366, 1.736, 6.599], [7.773, 1.135, 8.811], [0.888, 9.844, 7.9], [1.79, 2.649, 11.383], [8.456, 7.984, 7.478], [6.737, 3.186, 6.0], [2.89, 2.729, 12.558], [4.466, 4.828, 10.651], [1.851, 8.677, 5.716], [4.73, 7.993, 19.723], [4.581, 1.923, 23.591], [5.615, 6.482, 13.04], [8.032, 3.139, 19.893], [0.938, 8.453, 19.855], [2.83, 0.774, 24.015], [9.57, 6.278, 15.583], [2.434, 7.023, 19.838], [2.828, 9.84, 22.487], [6.334, 9.839, 22.486], [7.912, 4.487, 18.326], [4.581, 3.176, 22.009], [6.6, 9.966, 16.829], [6.333, 8.466, 23.956], [9.831, 8.465, 23.967], [8.092, 8.428, 22.004], [6.378, 7.031, 19.994], [2.829, 6.027, 24.016], [0.789, 5.308, 18.057], [4.581, 0.451, 22.2], [9.828, 4.585, 22.492], [8.08, 5.704, 22.196], [6.332, 0.774, 24.014], [10.088, 9.917, 20.312], [6.375, 3.718, 16.892], [4.58, 7.173, 23.588], [9.558, 4.947, 16.918], [1.073, 8.427, 22.004], [8.083, 3.178, 22.007], [9.746, 0.452, 16.614], [5.799, 5.237, 15.806], [6.369, 4.384, 20.44], [1.08, 0.454, 22.198], [2.827, 4.587, 22.494], [4.579, 5.701, 22.201], [1.134, 5.434, 19.935], [4.541, 4.078, 17.945], [6.332, 3.215, 23.962], [8.685, 6.896, 18.025], [8.083, 0.454, 22.196], [9.002, 8.062, 13.869], [8.984, 1.702, 19.128], [1.08, 3.176, 22.012], [2.826, 8.466, 23.956], [6.331, 6.026, 24.014], [8.083, 1.921, 23.589], [6.331, 4.588, 22.491], [8.202, 6.281, 19.744], [4.582, 8.426, 22.004], [10.17, 6.952, 20.208], [2.857, 4.392, 20.325], [10.336, 0.447, 18.51], [4.042, 0.972, 14.288], [3.351, 6.401, 15.215], [6.371, 2.338, 18.89], [8.082, 7.173, 23.587], [10.012, -0.066, 13.081], [9.826, 3.213, 23.965], [5.035, 7.282, 15.898], [5.907, 0.237, 14.964], [1.077, 7.174, 23.588], [4.827, 9.047, 14.85], [9.828, 6.022, 24.016], [9.831, 9.835, 22.489], [9.83, 0.77, 24.017], [1.078, 5.702, 22.2], [4.622, 3.468, 19.823], [0.382, 3.707, 16.084], [3.772, 0.013, 17.756], [5.698, 0.506, 18.197], [2.83, 3.216, 23.967], [1.08, 1.92, 23.594], [5.868, 1.875, 16.251], [7.69, 5.938, 14.195], [6.552, 6.822, 10.783], [9.608, 4.521, 20.33], [6.991, 7.497, 15.582], [8.838, 8.541, 16.367], [7.11, 0.311, 10.023], [2.625, 4.702, 16.564], [2.118, 9.649, 15.701], [3.684, 5.444, 12.928], [9.843, 1.98, 14.95], [0.505, 9.028, 18.017], [5.741, 9.725, 19.746], [3.858, 9.533, 12.483], [1.6, 1.283, 18.677], [7.9, -0.086, 14.468], [2.739, 9.765, 20.134], [3.469, 3.588, 14.77]]}, "run_times": ["melt and quench of 2 cells with the learned potential PET-MAD, 64 runs (162 atoms): 4,202 to 8,250 s each on 4 vCPUs (AMD EPYC).", "r²SCAN relaxation, 127 runs (162 atoms): 141 to 1,299 s each on 16 vCPUs (AMD EPYC, Intel Xeon).", "HSE06 single point, 4 runs (162 atoms): 503 to 770 s each on 16 vCPUs (AMD EPYC, Intel Xeon)."]}